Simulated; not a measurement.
{"formula": "Tl3Mg2Cl7", "space_group": "Cmmm", "property": "spin–orbit splittings at the band edges", "method": {"name": "r²SCAN with spin–orbit coupling", "program": "dft", "known_error": "In our tests on 11 semiconductors with no atom heavier than tellurium, r²SCAN's split-off energies were typically 5% under the measured ones (in Carrier and Wei, arXiv:cond-mat/0403409), while its gaps are usually too narrow, and its spin splittings have had only one test against measurement (Sakano et al., arXiv:1205.3005)."}, "notes": ["The bands, and so the gap, were made self-consistent with spin–orbit coupling, with no atom moved.", "The crystal has an inversion, which with time reversal keeps every level twofold, so no band's spins are split.", "Coordinates of k are in the reciprocal axes of the conventional cell.", "The remaining notes are on the crystal's structure and ground state.", "Without spin–orbit coupling, the gap in r²SCAN+rVV10 of a halide of Tl or Pb is typically about 10% too narrow.", "With spin–orbit coupling a gap in r²SCAN+rVV10 is usually too narrow, so it needn't be nearer the real one than the gap without."], "caution": "The crystal's structure or ground state is in some doubt; see the notes after the results.", "structure": {"cell": {"a": 4.981, "b": 24.718, "c": 4.858}, "sites": [["Tl", "2a", 0, 0, 0], ["Tl", "4i", 0, 0.1903, 0], ["Mg", "4j", 0, 0.3979, 0.5], ["Cl", "2c", 0.5, 0, 0.5], ["Cl", "4i", 0, 0.4011, 0], ["Cl", "4j", 0, 0.0985, 0.5], ["Cl", "4j", 0, 0.3001, 0.5]], "relaxed_in": "r²SCAN+rVV10", "starting_structure": "a calculated one from the Alexandria database"}, "values": {"r²SCAN_gap_without_the_coupling_eV": 3.96, "r²SCAN_gap_with_the_coupling_eV": 3.67, "valence_top_at": "zone-boundary point k = (0, 0, 0.5)", "conduction_bottom_at": "zone-boundary point k = (0, 1, 0)", "valence_spin_splitting_meV": 0, "valence_spin_splitting_coefficient_α_eV_Å": 0, "conduction_spin_splitting_meV": 0, "conduction_spin_splitting_coefficient_α_eV_Å": 0}, "ground_state": {"method": "r²SCAN+rVV10", "program": "dft", "energy_above_hull_meV_per_atom": 21, "magnetic_order": "none"}, "notes_on_the_results": {"notes": ["Without the coupling, neither edge is a threefold level that lies clear of the other bands, so no split-off energy is given.", "The remaining notes are on the crystal's structure and ground state.", "The crystal's strongest bonds, judged by their lengths, formed layers before its relaxation, and now form a three-dimensional network."]}, "run_times": {"this_property": ["r²SCAN single point, 2 runs (12 atoms): 9 s (30 k-points) and 18 s (128 k-points) on 4 vCPUs (Intel Xeon).", "r²SCAN single point with band energies (12 atoms, 30 k-points, bands at 85 k-points): 14 s on 16 vCPUs (Intel Xeon).", "r²SCAN single point with band energies, 2 runs (12 atoms, 30 k-points): 18 s (bands at 42 k-points) and 21 s (bands at 52 k-points) on 4 vCPUs (Intel Xeon).", "r²SCAN+SOC single point with band energies (12 atoms, 30 k-points, with a search for the band edges over many further k-points): 19 s on 16 vCPUs (Intel Xeon).", "Together these used 13 vCPU-minutes."]}}